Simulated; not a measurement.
{"step": "CCOH* → CCO* + H*", "face": "η₂-CuAl(001)", "about": "Part of a network of reactions for the thermal atomic layer deposition of CuAl on itself. The slab was cut from the crystal at rev-vdW-DF2's lattice (a = 12.064, b = 4.085, c = 6.914 Å), and is 11.3 Å thick, with its lowest 70% of atoms held and Al and Cu outermost. That cell is monoclinic, with β = 124.9°. In rev-vdW-DF2 it had the lowest surface energy of 43 endings of 6 low-index faces that aren't polar, each in its smallest cell, at chemical potentials midway between those of the film's equilibria with its two neighbouring solids. In rev-vdW-DF2's tests of this slab with Cl, CO and an adatom, a finer k-mesh than the energies' moved an energy of adsorption by up to 0.02 eV (1.6%), a wider cell (where the site was the same) by 0.01 eV (1.1%), and more held layers by 0.05 eV (3.6%), where the percentages are of those energies' mean size. The film is taken to be this form of the crystal, though it may grow in another, or be amorphous.", "method": "Plane-wave PAW DFT in our DFT code. rev-vdW-DF2 made the structures and vibrations, from starts that learned potentials proposed, and r²SCAN+rVV10, optB88-vdW and RPBE are single points on those structures. optB88-vdW is close kin to rev-vdW-DF2, so their agreement shows little, and RPBE has no dispersion, so it binds large fragments too weakly. A star marks what is adsorbed. Each fragment is alone in its cell on a clean face, where a film that grows is crowded and rough. Energies are electronic, with no zero-point energy unless they say so. The slab is Al60Cu55, with its lowest 80 atoms held, in a cell of 1.23 nm² by 27.5 Å, with a dipole correction. Its k-mesh is 2×2 shifted for structures and 3×3 shifted for energies, which are extrapolated from a Gaussian smearing of 0.2 eV. Each energy had a search for lower electronic states. rev-vdW-DF2's also tested for a magnet, and the other methods have spin only where it found one. Wavenumbers are with the slab held still, so by the reduced mass the stretch of a bond to one of its atoms is too low, by up to about half where that atom is much the lighter. Reactants and products are each at their lowest found, and apart, from runs that aren't among those timed here. Atoms count as bonded within 1.22 times the sum of their covalent radii plus 0.1 Å, and hollows of different stacking aren't told apart.", "search": "The learned potential PET-MAD began 18 scans and 40 guesses with the bonds half made, and refined the lowest, which it also tried at 24 other places. Another learned potential climbed from 32 copies of the lowest tops. DFT tried 2 of the lowest paths, and a lower one may exist. Moves between sites and conformers are taken to be faster than the step. One calculator jumped between all these structures, which is the likely cause of any warning on its trajectory's energy.", "known_errors": ["Against 15 barriers of small molecules on Ru, Rh, Ir and NiAl, derived from measurements (three are those of functionals that match molecular beams, one of them RPBE), the mean absolute error was 0.41 eV (46% of the mean size) in rev-vdW-DF2, 0.50 (55%) in r²SCAN+rVV10, 0.35 (39%) in optB88-vdW and 0.16 (18%) in RPBE. On average rev-vdW-DF2 put the 7 from the gas 0.56 eV (77%) too low, the 5 splittings on the surface 0.29 eV (31%) too low and the 3 recombinations 0.28 eV (22%) too high. In rev-vdW-DF2, 29 differences between them of over 0.2 eV (0.87 on average) were 58% off, and 86% had the right sign. So rev-vdW-DF2 missed our pass mark (0.2 eV and 25%, with differences under 50% off and 85% right in sign). RPBE met it. Trends between faces are barely tested. No measured case had a halogen, a precursor or a large ligand, or was on Mo or a silicide.", "A random 162 steps were searched again on PET-MAD alone, about three times as hard and from another seed. In rev-vdW-DF2 its top was over 0.1 eV lower (about 14% of a typical barrier) in 24, and that much higher in 11. Only 10 of the lower ones were converged saddles that lead to the products, and those were at most 0.5 eV lower.", "As a test of the program alone, VASP made r²SCAN+rVV10 single points on the same structures for 1099 steps of smaller fragments without spin. Its barriers differed from our DFT code's by a mean 0.004 eV (0.6% of their mean size), and by at most 0.03."], "outcome": "The top is a saddle that was converged on DFT's forces, with a negative curvature along its mode. DFT relaxations from its two sides gave the structures before and after it. Those could stop at 0.05 eV/Å, so either may be a shelf and no true minimum.", "top_above_the_reactants_eV": {"rev-vdW-DF2": 0.67, "r²SCAN+rVV10": 0.77, "optB88-vdW": 0.7, "RPBE": 0.78, "range": "0.11 eV, 15% of their mean size (0.10 eV without RPBE)"}, "reaction_energy_eV": {"rev-vdW-DF2": -0.64, "r²SCAN+rVV10": -0.52, "optB88-vdW": -0.79, "RPBE": -0.85, "range": "0.33 eV, 47% of their mean size (0.27 eV without RPBE)", "signs": "agree"}, "rates": {"about": "By transition-state theory, at kT/h over the highest in free energy of the top and the two sides, with no tunnelling, diffusion or count of equivalent paths. Where two fragments meet, a constant is per site, and is to be multiplied by both coverages. The adsorbate's atoms vibrate harmonically on a rigid slab, with imaginary modes and those under 50 cm⁻¹ raised to that, which understates the entropy of what is loosely bound.", "°C": [200, 300, 400], "forward": {"rev-vdW-DF2_zero_point_change_to_the_top_eV": -0.2, "rev-vdW-DF2_prefactor_over_the_top_at_300_°C_per_s": "7.3e+12", "log10_rate_constant_per_s": {"rev-vdW-DF2": [7.7, 8.7, 9.3], "r²SCAN+rVV10": [6.7, 7.8, 8.6], "optB88-vdW": [7.4, 8.4, 9.1], "RPBE": [6.6, 7.7, 8.5], "range": [1.1, 1.0, 0.8], "range_without_RPBE": [1.0, 0.9, 0.7]}}, "backward": {"rev-vdW-DF2_zero_point_change_to_the_top_eV": -0.09, "rev-vdW-DF2_prefactor_over_the_top_at_300_°C_per_s": "2.2e+12", "log10_rate_constant_per_s": {"rev-vdW-DF2": [-0.7, 1.6, 3.2], "r²SCAN+rVV10": [-0.4, 1.8, 3.4], "optB88-vdW": [-2.7, 0.0, 1.8], "RPBE": [-4.1, -1.2, 0.8], "range": [3.7, 3.0, 2.6], "range_without_RPBE": [2.3, 1.8, 1.6]}}}, "in_rev-vdW-DF2": {"apart": {"CCOH*": "C to 1 Al and 2 Cu; C to 1 Al; O to 1 Al", "CCO*": "C to 2 Al; O to 1 Al", "H*": "H to 1 Al"}, "along_the_path": {"before": {"eV_against_the_top_on_the_structures_mesh": -0.61, "parting_O3–H4_Å": 0.99, "bonded": "C to 1 Al and 2 Cu; C to 1 Al; O to 1 Al"}, "top": {"eV_against_the_top_on_the_structures_mesh": 0.0, "parting_O3–H4_Å": 1.43, "bonded": "C to 2 Al and 2 Cu; C to 2 Al; O to 1 Al"}, "after": {"eV_against_the_top_on_the_structures_mesh": -0.85, "parting_O3–H4_Å": 2.8, "bonded": "C to 1 Al and 2 Cu; C to 2 Al; O to 1 Al; H to 1 Al and 1 Cu"}}, "at_the_top": {"bonds_to_the_slab_Å": {"C1–Al(s)": [1.95, 2.53], "C1–Cu(s)": [1.98, 2.2], "C2–Al(s)": [2.01, 2.44], "O3–Al(s)": [1.88]}, "own_bonds_Å": {"C1–C2": 1.39, "C2–O3": 1.39}, "bader_charge_e": -2.53, "bader_charges_e": {"C1": -1.1, "C2": -0.16, "O3": -1.21, "H4": -0.06}, "work_function_eV": {"clean": 4.09, "with_it": 4.35}, "d_band_centre_of_the_bonded_atoms_when_clean_eV": -3.68, "largest_move_of_a_slab_atom_Å": 0.34, "wavenumbers_cm-1": "1303i 250 273 335 357 424 479 681 712 816 959 1321", "structure_Å": "C1 0.00 0.00 0.77; C2 0.05 -1.35 1.06; O3 1.29 -1.90 1.41; H4 1.25 -3.23 0.89; Cu(s) 0.06 -0.57 -1.35; Al(s) 2.27 -0.92 0.14; Al(s) -1.41 1.14 0.05; Cu(s) 1.27 1.36 0.09; Al(s) -1.27 -2.57 0.17"}}, "run_times": ["a search for a fragment's poses with the learned potential PET-MAD (119 atoms): 538 s on 16 vCPUs (AMD EPYC).", "a search for a step's saddles with the learned potential PET-MAD (119 atoms): 1,312 s on 16 vCPUs (Intel Xeon).", "rev-vdW-DF2 search for a saddle and its ends in our DFT code, with the learned potential PET-MAD choosing the steps (119 atoms): 3,404 s on 16 vCPUs (Intel Xeon).", "rev-vdW-DF2 relaxation of a slab in our DFT code (115 atoms): 109 s on 16 vCPUs (Intel Xeon).", "rev-vdW-DF2 single point on a slab in our DFT code, with a search for lower electronic states, 3 runs (115 to 119 atoms): 61 to 696 s each on 16 vCPUs (AMD EPYC, Intel Xeon).", "r²SCAN+rVV10 single point on a slab in our DFT code, with a search for lower electronic states, 2 runs (115 to 119 atoms): 171 to 334 s each on 16 vCPUs (AMD EPYC, Intel Xeon).", "optB88-vdW single point on a slab in our DFT code, with a search for lower electronic states, 2 runs (115 to 119 atoms): 95 to 266 s each on 16 vCPUs (Intel Xeon).", "RPBE single point on a slab in our DFT code, with a search for lower electronic states, 2 runs (115 to 119 atoms): 43 to 119 s each on 16 vCPUs (AMD EPYC, Intel Xeon).", "searches for saddles and their ends with a learned potential, and not DFT (119 atoms): 23 s on one shared H100.", "rev-vdW-DF2 force constants of an adsorbate by finite differences in our DFT code (119 atoms): 1,142 s on 16 vCPUs (Intel Xeon)."]}